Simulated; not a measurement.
{"formula": "Ti7VN8", "space_group": "Fm-3m", "property": "phonon-limited electrical resistivity", "method": {"name": "An attempt at harmonic phonons and their coupling to each spin's electrons by linear response in PBEsol, without spin–orbit coupling, and then at the Boltzmann equation with the spins held as they came out, whose result our own script scales to the converged plasma energies", "program": "dft"}, "notes": ["The resistivity is the ordered model's. Scattering by disorder is left out, and can far outweigh the phonons', so the disordered alloy's may be many times higher.", "Magnons and disorder of the spins are left out. They add to the resistivity and mix the two spins' currents, the more so the nearer the ordering temperature is, which isn't calculated here.", "These numbers are for spins that are held in order, which can itself make directions differ. If the real crystal orders only below 300 K, or not at all, then at 300 K its current isn't polarised, and any disordered moments may scatter more than the phonons do.", "It's in PBEsol since the DFT code's linear response in r²SCAN doesn't take magnets.", "The remaining notes are on the crystal's structure and ground state.", "r²SCAN can give a metal moments that are too large, or that the real one lacks, and can choose the wrong order."], "caution": "Some of these results are doubtful; see the notes after them.", "values": {"resistivity_300K_microohm_cm": null}, "structure": {"cell": {"a": 8.452}, "sites": [["Ti", "4a", 0, 0, 0], ["Ti", "24d", 0, 0.25, 0.25], ["V", "4b", 0.5, 0.5, 0.5], ["N", "8c", 0.25, 0.25, 0.25], ["N", "24e", 0.249, 0, 0]], "relaxed_in": "r²SCAN", "starting_structure": "an ordered model of a disordered alloy, made by putting other elements into a structure from the Materials Project or the Crystallography Open Database and relaxing it with the learned potential PET-OMat"}, "ground_state": {"method": "r²SCAN", "program": "dft", "energy_above_hull_meV_per_atom": 5, "magnetic_order": "ferrimagnetic"}, "notes_on_the_results": {"notes": ["No value is given. PBEsol loses or turns 69% of its moments, so the response would be of another state than the ground state's. Either state may be the real one.", "Its moments change by 100% with the smearing and k-points of the linear response, so they are too fragile for it. The run's numbers follow all the same. They may be far off.", "The DFT code relaxed the crystal again in PBEsol, starting from the ground state's magnetic order, where its volume is 2.7% smaller. The moments within its atoms' spheres are 72% smaller than the ground state's, and its net moment is 0.56 μB per formula unit, against the ground state's 1.14. Linear response gave its harmonic phonons and their coupling to each spin's electrons, on a mesh that stands for a supercell 12 Å wide.", "With the spins held as they came out, the Boltzmann equation gives a perfect crystal 36.4 μΩ cm from phonons at 300 K. The mean free path, weighted by the current, is 2.39 nm. That is so short that a real crystal's resistivity would begin to saturate.", "Carriers, in PBEsol: those of each spin have a plasma energy of 4.08 eV and 0.22 states per eV per atom, with λ = 0.97 and λ_tr = 1.21. λ_tr counts each collision by how much it turns the current.", "The two spins conduct alike along every direction, so the current isn't polarised.", "By Drude's formula, the resistivity is scaled from the plasma energies on the Fermi surface's mesh to the converged ones. On half as many points along each axis of that mesh, it differs by 19%. For any spin that carries much of the current, the full mesh's density of states is within 3% of the converged one. The phonons' own mesh wasn't refined."], "on_the_method": {"known_error": "It leaves out magnons and disorder of the spins, and in our tests it gave 0.24 to 0.79 times the measured resistivities of seven magnets that are ordered at 300 K, and Fe's current a polarisation of 21%, against 77% measured in a film (arXiv:2412.20531). Those runs had passed the checks that this one failed."}}, "run_times": {"this_property": ["PBEsol single point, 3 runs (16 atoms): from 8 s (9×9×9 k-mesh) to 15 s (9×9×9 k-mesh, spin-polarised) on 4 vCPUs (AMD EPYC), summing to 36 s.", "PBEsol relaxation (16 atoms, 7×7×7 k-mesh, 5 steps): 9 s on 4 vCPUs (AMD EPYC).", "PBEsol DFPT electron–phonon coupling with its ground state and Boltzmann resistivity (16 atoms, 6×6×6 k-mesh, 2×2×2 q-mesh, 14×14×14 fine k- and q-mesh, spin-polarised): 45 min on 60 vCPUs (Intel Xeon).", "Together these used 45 vCPU-hours."]}}